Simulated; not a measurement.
{"formula": "Mg(ClO3)2·2H2O", "space_group": "P2_1/c", "property": "one free layer's structure and bands, and the energy to peel it off the crystal", "method": {"name": "r²SCAN+rVV10, with HSE06 for the gap that is marked so", "program": "dft", "known_error": "In our tests its exfoliation energies lay within the wide scatter of measurements for three crystals and 35% under the one measurement for a fourth, the gaps of 11 monolayers were on average a fifth narrower than tunnelling spectra give on a substrate (which itself narrows them), and the ionisation energies of three dichalcogenides were within 0.15 eV of the usual values on a substrate, so that with the narrow gaps their affinities came out 0.4 to 0.6 eV too large, while wide-gap BN's ionisation energy was 1.5 eV too small. Those tests were all without HSE06."}, "notes": ["The layers touch through hydrogen atoms and may be held by hydrogen bonds, which hold none of the crystals in our tests.", "X lies along the layer's a, and Y along its b.", "The layer's values leave out spin–orbit coupling.", "The shortest contact between the crystal's layers is H–O.", "The layer was relaxed with about 14 Å of vacuum between its images, keeping its symmetry, and wasn't tested for distortions or unstable vibrations. Its cell is converged to about 0.3% by its stress, with any steps made between relaxations in fixed cells.", "The space group and the ground state are the bulk crystal's, as are the sizes of the errors in the later notes, though their warnings about the method hold for the layer too.", "The remaining notes are on the crystal's structure and ground state.", "The gap in r²SCAN+rVV10 is typically 20 to 30% too narrow, by our tests."], "caution": "Some of these results are doubtful; see the notes after them.", "structure": {"free_layer": {"layer_group_in_its_standard_setting": "p2_1/b11", "cell": {"a": 5.258, "b": 9.912, "gamma": 90.0}, "columns": ["element", "x", "y", "height_Å"], "atoms": [["Mg", 0.0, 0.0, 0.0], ["Mg", 0.5, 0.5, 0.0], ["H", 0.2267, 0.055, -2.243], ["H", 0.2733, 0.555, -2.243], ["H", 0.1589, 0.4144, -1.855], ["H", 0.3411, 0.9144, -1.855], ["H", 0.6589, 0.0856, 1.855], ["H", 0.8411, 0.5856, 1.855], ["H", 0.7267, 0.445, 2.243], ["H", 0.7733, 0.945, 2.243], ["Cl", 0.718, 0.2451, -1.594], ["Cl", 0.782, 0.7451, -1.594], ["Cl", 0.218, 0.2549, 1.594], ["Cl", 0.282, 0.7549, 1.594], ["O", 0.5414, 0.7746, -2.304], ["O", 0.9586, 0.2746, -2.304], ["O", 0.1929, 0.9732, -1.755], ["O", 0.3071, 0.4732, -1.755], ["O", 0.7296, 0.1018, -1.136], ["O", 0.7704, 0.6018, -1.136], ["O", 0.7162, 0.329, -0.346], ["O", 0.7838, 0.829, -0.346], ["O", 0.2162, 0.171, 0.346], ["O", 0.2838, 0.671, 0.346], ["O", 0.2296, 0.3982, 1.136], ["O", 0.2704, 0.8982, 1.136], ["O", 0.6929, 0.5268, 1.755], ["O", 0.8071, 0.0268, 1.755], ["O", 0.0414, 0.7254, 2.304], ["O", 0.4586, 0.2254, 2.304]], "relaxed_in": "r²SCAN+rVV10"}, "bulk_crystal": {"cell": {"a": 6.223, "b": 5.328, "c": 9.78, "beta": 97.26}, "sites": [["Mg", "2a", 0, 0, 0], ["H", "4e", 0.2686, 0.1455, 0.4174], ["H", "4e", 0.3868, 0.2381, 0.0507], ["Cl", "4e", 0.2444, 0.6683, 0.2579], ["O", "4e", 0.0351, 0.6971, 0.3188], ["O", "4e", 0.1978, 0.7602, 0.6099], ["O", "4e", 0.269, 0.2078, 0.9767], ["O", "4e", 0.3939, 0.6384, 0.827]], "relaxed_in": "r²SCAN+rVV10", "starting_structure": "a calculated one from the Materials Project"}}, "values": {"exfoliation_energy_meV_per_Å2": 26.8, "exfoliation_energy_meV_per_atom": 47, "exfoliation_energy_without_relaxing_the_layer_meV_per_Å2": 33.7, "layer_band_gap_eV": 6.26, "layer_gap_is_direct": null, "layer_least_direct_gap_eV": 6.27, "layer_least_direct_gap_at": "X", "layer_band_gap_hse06_eV": 7.25, "layer_ionisation_energy_eV": 7.25, "layer_electron_affinity_eV": 0.99, "layer_magnetic_order": "none", "layer_thickness_between_outermost_nuclei_Å": 4.61, "layer_strain_when_freed_percent": {"least": -1.3, "greatest": 1.3}, "layer_spacing_in_the_crystal_Å": 6.17, "shortest_contact_between_layers_Å": 1.82}, "ground_state": {"method": "r²SCAN+rVV10", "program": "dft", "energy_above_hull_meV_per_atom": 57, "magnetic_order": "none"}, "notes_on_the_results": {"notes": ["The layer changes its shape when it's freed, with atoms moving by up to 0.6 Å.", "The layer's gap comes out indirect, with its valence top at a point 0.6 of the way from Γ to X and its conduction bottom at X, but by under 0.1 eV, too little for the method to settle.", "In HSE06, by the DFT code, at the same positions and without spin–orbit coupling, the layer's gap is 7.25 eV, direct or nearly so. The crystal's gap in HSE06 is 7.26 eV."]}, "run_times": {"this_property": ["r²SCAN+rVV10 single point, 21 runs (30 atoms): from 6 s to 12 s (both of those: 75 k-points) on 16 vCPUs (AMD EPYC), summing to 3.2 min.", "r²SCAN+rVV10 relaxation in a fixed cell, 10 runs (30 atoms): from 15 s (15 k-points, cell with vacuum, 8 steps) to 27 s (15 k-points, cell with vacuum, 11 steps) on 16 vCPUs (AMD EPYC), summing to 3.6 min.", "r²SCAN+rVV10 single point with band energies, 2 runs (30 atoms, 15 k-points, cell with vacuum): 21 s (bands at 24 k-points) and 33 s (bands at 62 k-points) on 16 vCPUs (AMD EPYC).", "HSE06 single point with band energies (30 atoms, 6 k-points, bands at 2 k-points, cell with vacuum): 30 s on 32 vCPUs (AMD EPYC).", "HSE06 single point with band energies (30 atoms, 18 k-points, bands at 3 k-points): 23 s on 16 vCPUs (AMD EPYC).", "Together these used 2.4 vCPU-hours."]}}